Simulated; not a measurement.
{"formula": "TaMoGa", "space_group": "I4mm", "property": "electric field gradients and quadrupole couplings", "method": {"name": "r²SCAN", "program": "dft", "known_error": "In our tests on 74 crystals, 83 quadrupole couplings of various elements lay typically 10% from the measured ones, and within 25% four times in five, though small ones can be far off."}, "notes": ["The gradients are for atoms at rest. Vzz is the tensor's principal value of largest size. A coupling is the size of eQVzz/h, for the isotope's tabulated quadrupole moment Q (Stone, IAEA, INDC(NDS)-0833, 2021).", "Spin–orbit coupling is left out, which can move the gradients at and beside Ta. In our tests it moved some heavy elements' by next to nothing, and Bi's in Bi₂Se₃ by over half."], "caution": "Some of these results are doubtful; see the notes after them.", "values": {"sites": {"Ta": {"Vzz_1e21_V_per_m2": -13.4, "asymmetry": 0.0, "isotope": "181Ta", "quadrupole_coupling_size_MHz": 1025, "highest_NQR_line_MHz": 220}, "Mo": {"Vzz_1e21_V_per_m2": -9.11, "asymmetry": 0.0, "isotope": "95Mo", "quadrupole_coupling_size_MHz": 4.84, "highest_NQR_line_MHz": 1.45}, "Ga": {"Vzz_1e21_V_per_m2": -3.28, "asymmetry": 0.0, "Vzz_axis": "along c (along its bonds to Mo and Ta)", "isotope": "69Ga", "quadrupole_coupling_size_MHz": 13.6, "highest_NQR_line_MHz": 6.79}}}, "structure": {"cell": {"a": 3.362, "c": 8.577}, "sites": [["Ta", "2a", 0, 0, 0], ["Mo", "2a", 0, 0, 0.3392], ["Ga", "2a", 0, 0, 0.6738]], "relaxed_in": "r²SCAN", "starting_structure": "a calculated one from the Alexandria database"}, "ground_state": {"method": "r²SCAN", "program": "dft", "energy_above_hull_meV_per_atom": 76, "magnetic_order": "none"}, "notes_on_the_results": {"notes": ["By Löwdin's projections, Ga's p orbital along the axis of Vzz holds 0.88 electrons, and the two across it 0.79 each on average. These counts move charge from anions to cations, so they compare only between sites with like neighbours, and to about 0.03 electron. In our tests an imbalance of under 0.2 electron followed the gradient poorly.", "At Ta and Mo, a coarser mesh of k-points may change the gradient by up to a quarter, or by 0.04 × 10²¹ V/m² where it is small."]}, "run_times": {"this_property": ["r²SCAN single point with electric field gradients (3 atoms, 21,952 k-points): 19 s on 16 vCPUs (AMD EPYC).", "r²SCAN single point with electric field gradients (3 atoms, 9,000 k-points): 26 s on 4 vCPUs (AMD EPYC).", "r²SCAN single point (3 atoms, 4,608 k-points): 21 s on 4 vCPUs (AMD EPYC).", "Together these used 8.2 vCPU-minutes."]}}